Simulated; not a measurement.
{"property": "how strain changes a hop's barrier", "host": "zinc-blende ZnSe", "formula": "ZnSe", "defect": "N on a site of Se paired with a vacancy of Se", "symbol": "N_Se–v_Se", "method": "Plane-wave PAW DFT, in a supercell of 256 sites with one k-point away from Γ, Gaussian smearing of 0.01 eV and no symmetry, at 0 K and without vibrations, dispersion or spin–orbit coupling. The starts are the lowest form and the highest saddle of the lowest path for long-range travel that a search with elastic bands had found in r²SCAN, without strain and with an older build. That path keeps the vacancy within 5.6 Å of the guest. r²SCAN relaxed the atoms to 0.005 eV/Å without strain, and to 0.01 at each strain of the series. The saddle, to twice those forces, came from a minimum-mode search that tested its curvature and order once but not its ends, and was mostly followed by relaxations across that mode and our own Newton steps along it. HSE06 and PBEsol each moved the atoms again, without strain. Each method has its own lattice and elastic constants, and its cutoff's middle is 570 eV in r²SCAN, 510 eV in HSE06 and 510 eV in PBEsol. Each relaxed cell was searched for lower electronic states. A strained one starts from the unstrained structure and magnetic order, so another form may come lower under strain. Dipoles come from the stress less the perfect supercell's, averaged over the defect's own symmetry. Charged formation energies have Kumagai and Oba's correction, with r²SCAN's static permittivity and its slope in the strain. Their dipoles take the band edge's own slope, in place of the program's estimated offset. A barrier is a plain difference of energies.", "known_error": "This kind missed its check against measurements. The main methods missed five measured migration volumes, all small, by 93% of their mean size on average. Only one was in a host with a gap, germanium, where r²SCAN has the right sign but over twice the size. No saddle's anisotropy was checked. A migration volume can depend on the supercell's size, mostly in oxides and Ge. In r²SCAN a larger supercell changed 13 of 77 migration volumes by over 10% and 0.5 Å³, with a median of 19% among those. Ten of them were among the 32 in oxides, and two among the five in Ge.", "definitions": "Strain and stress are positive in tension. The conventional cell's a lies along x and its b in the plane of x and y, and tensors are listed as xx, yy, zz, yz, xz and xy. The elastic dipole is minus the formation energy's slope in the strain, with the atoms' chemical potentials fixed. The relaxation volume is that energy's slope in the pressure, where 1 Å³ is 6.24 meV/GPa. It's the crystal's change of volume at a fixed number of sites. An atom's listed neighbours are only its nearest, and may leave out bonds that are over about a tenth longer. So these volumes and the series leave out the new site that a vacancy's atom may take elsewhere, which its formation volume and enthalpy would include. A charged defect's values depend on where its electrons go, and have the Fermi level tied to the valence band's top unless they name the conduction band. Where a strain splits either edge, dipoles and slopes take its mean. The barrier is the saddle's energy over the lowest form's, which needn't lie beside it, and leaves out the defect's formation. The migration dipole is the saddle's less the mean over the lowest form's orientations, and a positive migration volume means that pressure raises the barrier. Under biaxial strain the crystal is a film on the named plane with a free face, and under uniaxial stress a bar along the named direction with free sides, both by linear elasticity. Slopes are for the printed orientation under each equivalent plane or direction. The series takes at each sign the one that lowers the energy most, as if the defect could turn, and does so for the form and the saddle separately, so it gives the easiest copy of this hop, which needn't be enough for long-range travel. The barrier's slopes hold only while a strain splits the lowest form's orientations by less than kT.", "notes": ["Another saddle on the path lay within 0.15 eV of this one, and could become the highest under strain.", "Another form lay within 0.15 eV of the lowest, and could fall below it under strain.", "This charge needn't be the stable one at a given Fermi level.", "In r²SCAN a first series tipped the lowest form into a form that is 0.03 eV lower even without strain, and all its values are for that form.", "The series has no value for the saddle at a biaxial strain of -2% and a biaxial strain of -1%, since its run didn't finish."], "host_crystal": {"space_group": "F-43m", "a_b_c_Å": {"r²SCAN": [5.667, 5.667, 5.667], "HSE06": [5.701, 5.701, 5.701], "PBEsol": [5.634, 5.634, 5.634]}, "volume_per_atom_Å3": {"r²SCAN": 22.74, "HSE06": 23.16, "PBEsol": 22.35}, "bulk_modulus_GPa": {"r²SCAN": 65, "HSE06": 62, "PBEsol": 65}, "elastic_constants_in_r²SCAN_GPa": {"C11": 90, "C12": 53, "C44": 41}, "band_gap_eV": {"r²SCAN": 1.88, "HSE06": 2.34, "PBEsol": 1.24}, "gap_under_pressure_meV_per_GPa": {"r²SCAN": 65.7, "HSE06": 72.2, "PBEsol": 61.0}}, "lowest_form": {"charge": -1, "net_spin_μB": 0, "structure_in_r²SCAN": {"point_group_within_0.04_Å": "m", "in_words": "One N has 4 Zn at 1.91 to 1.98 Å, and lies on a site of Se, which in the perfect crystal has 4 neighbours at a mean 2.45 Å. A site of Se, which in the perfect crystal has 4 neighbours at a mean 2.45 Å, is empty, with 3 Zn at 1.79 to 1.88 Å and 1 Zn at 3.11 Å from its middle. The host's other largest moves are Zn by 0.78 Å, Zn by 0.71 Å, Zn by 0.61 Å and Zn by 0.61 Å.", "nearest_atoms_Å": ["N 1.45 -1.45 0.01", "Zn -2.56 2.56 0.84", "Zn -2.59 0.51 -1.16", "Zn -0.51 2.59 -1.16", "Zn 0.52 -0.52 1.39", "Zn 2.61 -2.61 1.10", "Zn 0.24 -2.51 -1.13", "Zn 2.51 -0.24 -1.13"]}, "Bader_charges_and_volumes_in_r²SCAN": "N -1.47 e and 16.0 Å³; the perfect host's Se -0.84 e and 30.9 Å³; the perfect host's Zn +0.84 e and 14.6 Å³", "elastic_dipole_eV": {"r²SCAN": [-21.2, -21.2, -23.2, -2.8, 2.8, -3.8], "HSE06": [-19.7, -19.7, -21.8, -2.7, 2.7, -3.7], "PBEsol": [-21.6, -21.6, -23.5, -2.7, 2.7, -3.7]}, "relaxation_volume_Å3": {"r²SCAN": -53.6, "HSE06": -52.6, "PBEsol": -54.8}, "relaxation_volume_with_the_Fermi_level_at_the_conduction_band_Å3": {"r²SCAN": -64.2, "HSE06": -64.1, "PBEsol": -64.5}}, "saddle": {"charge": -1, "net_spin_μB": 0, "structure_in_r²SCAN": {"point_group_within_0.04_Å": "1", "in_words": "One N lies between the sites, with 4 Zn at 1.89 to 2.07 Å. One Zn lies between the sites, with 1 N at 2.07 Å and 1 Se at 2.46 Å. A site of Se, which in the perfect crystal has 4 neighbours at a mean 2.45 Å, is empty, with 1 Zn at 1.50 Å, 1 Zn at 1.97 Å and 2 Zn at 2.13 to 2.26 Å from its middle. A site of Zn, which in the perfect crystal has 4 neighbours at a mean 2.45 Å, is empty, with 2 Se at 2.22 to 2.26 Å and 1 Se at 2.61 Å from its middle. A site of Se, which in the perfect crystal has 4 neighbours at a mean 2.45 Å, is empty, with 3 Zn at 2.78 to 2.98 Å from its middle. The host's other largest moves are Zn by 0.96 Å, Zn by 0.55 Å, Zn by 0.53 Å and Zn by 0.49 Å.", "nearest_atoms_Å": ["N 1.23 -0.64 0.25", "Zn -0.66 -0.02 -0.35", "Zn 3.12 -0.32 -0.27", "Zn 0.90 -0.10 2.02", "Zn 3.48 -2.29 1.49", "Zn 0.88 -2.38 -0.70", "Se -3.26 -1.08 0.45", "Se -3.35 1.55 -2.23", "Se -0.61 -1.27 -2.46", "Zn 1.03 3.25 -1.27", "Zn -2.39 3.35 2.22"]}, "Bader_charges_and_volumes_in_r²SCAN": "N -1.36 e and 15.3 Å³; Zn +0.59 e and 24.2 Å³", "elastic_dipole_eV": {"r²SCAN": [-10.6, -8.8, -6.3, -0.2, -0.2, -2.7], "HSE06": [-9.6, -7.3, -5.0, -0.3, -0.4, -2.6], "PBEsol": [-12.2, -9.9, -7.3, 0.1, -0.2, -2.2]}, "relaxation_volume_Å3": {"r²SCAN": -20.9, "HSE06": -18.8, "PBEsol": -24.1}, "relaxation_volume_with_the_Fermi_level_at_the_conduction_band_Å3": {"r²SCAN": -31.5, "HSE06": -30.4, "PBEsol": -33.9}}, "hop": {"largest_moves_between_its_ends": "N by (-1.6, 0.8, -0.4) Å, Zn by (-0.6, 0.6, 0.9) Å and Zn by (0.8, 0.5, -0.7) Å", "barrier_eV": {"r²SCAN": 2.97, "HSE06": 2.97, "PBEsol": 2.79}, "migration_dipole_eV": {"r²SCAN": [11.3, 13.1, 15.6, -0.2, -0.2, -2.7], "HSE06": [10.8, 13.1, 15.4, -0.3, -0.4, -2.6], "PBEsol": [10.0, 12.4, 14.9, 0.1, -0.2, -2.2]}, "migration_volume_Å3": {"r²SCAN": 32.7, "HSE06": 33.8, "PBEsol": 30.7}, "slopes_of_the_barrier": {"meV_per_%_of_biaxial_strain": {"(0 0 1)": {"r²SCAN": -60, "HSE06": -62, "PBEsol": -46}, "(0 1 0)": {"r²SCAN": -115, "HSE06": -112, "PBEsol": -102}, "(1 0 0)": {"r²SCAN": -154, "HSE06": -160, "PBEsol": -153}}, "meV_per_%_of_strain_under_uniaxial_stress": {"[1 1 0]": {"r²SCAN": -3, "HSE06": -5, "PBEsol": -1}, "[1 -1 0], [1 0 1]": {"r²SCAN": -57, "HSE06": -55, "PBEsol": -47}, "[1 0 -1]": {"r²SCAN": -60, "HSE06": -60, "PBEsol": -54}, "[0 1 1]": {"r²SCAN": -76, "HSE06": -77, "PBEsol": -79}, "[0 1 -1]": {"r²SCAN": -80, "HSE06": -83, "PBEsol": -76}}}, "classical_rates_with_an_assumed_prefactor_of_1e13_per_s": {"at_400_°C": {"log10_of_hops_per_s": {"r²SCAN": -9.3, "HSE06": -9.3, "PBEsol": -7.9}, "factor_at_1_GPa_of_pressure": {"r²SCAN": 0.03, "HSE06": 0.026, "PBEsol": 0.037}, "range_of_the_methods_in_decades": 1.4}}}, "agreement_of_the_methods": "Each of the defect's volumes and slopes has 3 methods. Of the 12 that aren't close to zero, they agree on every sign, and their range is a median 10% of the largest size.", "series_in_r²SCAN": {"hydrostatic_pressure": {"volume_change_%": [-1.5, 0.0, 1.5], "pressure_GPa": [1.02, 0.0, -0.95], "lowest_form": {"mean_distance_from_N_to_its_4_nearest_Zn_Å": [1.949, 1.955, 1.962], "mean_distance_from_an_empty_site_of_Se_to_its_neighbours_Å": [2.131, 2.163, 2.197]}, "saddle": {"mean_distance_from_N_to_its_4_nearest_Zn_Å": [1.983, 1.988, 1.989], "mean_distance_from_an_empty_site_of_Se_to_its_neighbours_less_any_that_has_left_its_site_Å": [2.392, 2.432, 2.466]}, "barrier_eV": [3.166, 2.973, 2.768]}, "biaxial_strain_on_(0 0 1)_unless_another_is_named": {"strain_%": [-2.0, -1.0, 0.0, 1.0, 2.0], "stress_GPa": [-1.73, -0.84, 0.0, 0.78, 1.52], "volume_change_per_unit_strain": 0.83, "lowest_form": {"plane": ["(0 1 0)", "(0 1 0)", null, "(0 0 1)", "(0 0 1)"], "mean_distance_from_N_to_its_4_nearest_Zn_Å": [1.947, 1.951, 1.955, 1.958, 1.961], "mean_distance_from_an_empty_site_of_Se_to_its_neighbours_Å": [2.135, 2.148, 2.163, 2.187, 2.212]}, "saddle": {"plane": [null, null, null, "(1 0 0)", "(1 0 0)"], "mean_distance_from_N_to_its_4_nearest_Zn_Å": [null, null, 1.988, 1.993, 1.997], "mean_distance_from_an_empty_site_of_Se_to_its_neighbours_less_any_that_has_left_its_site_Å": [null, null, 2.432, 2.444, 2.454]}, "barrier_eV": [null, null, 2.973, 2.842, 2.702]}, "uniaxial_stress_along_[1 1 0]_unless_another_is_named": {"strain_%": [-1.0, 0.0, 1.0], "stress_GPa": [-0.83, 0.0, 0.8], "volume_change_per_unit_strain": 0.42, "lowest_form": {"direction": ["[1 0 -1]", null, "[1 -1 0]"], "mean_distance_from_N_to_its_4_nearest_Zn_Å": [1.953, 1.955, 1.956], "mean_distance_from_an_empty_site_of_Se_to_its_neighbours_Å": [2.159, 2.163, 2.179]}, "saddle": {"direction": ["[1 1 0]", null, "[0 1 -1]"], "mean_distance_from_N_to_its_4_nearest_Zn_Å": [1.984, 1.988, 1.989], "mean_distance_from_an_empty_site_of_Se_to_its_neighbours_less_any_that_has_left_its_site_Å": [2.42, 2.432, 2.442]}, "barrier_eV": [3.008, 2.973, 2.941]}}, "run_times": ["r²SCAN relaxation and search for lower states of the perfect supercell, in the DFT code (256 atoms): 510 s on 32 vCPUs (Intel Xeon).", "r²SCAN relaxation and search for lower states, in the DFT code, 2 runs (255 atoms): 761 to 1,043 s each on 32 vCPUs (AMD EPYC 9755).", "r²SCAN relaxations and searches for lower states under strain of the perfect supercell, in the DFT code, 9 runs (256 atoms): 1,043 to 2,419 s each on 32 vCPUs (AMD EPYC, AMD EPYC 9755, Intel Xeon).", "r²SCAN relaxations and searches for lower states under strain, in the DFT code, 2 runs (255 atoms): 5,514 to 7,276 s each on 32 vCPUs (AMD EPYC 9755, Intel Xeon 6975P-C).", "r²SCAN saddle search and search for lower states, in the DFT code (255 atoms): 6,178 s on 32 vCPUs (AMD EPYC 9755).", "r²SCAN saddle searches and searches for lower states under strain, in the DFT code (255 atoms): 23,060 s on 32 vCPUs (AMD EPYC 9755).", "HSE06 relaxation and search for lower states of the perfect supercell, in the DFT code (256 atoms): 128 s on one H200.", "HSE06 relaxation and search for lower states, in the DFT code (255 atoms): 140 s on one H100.", "HSE06 saddle search and search for lower states, in the DFT code (255 atoms): 652 s on one H100.", "PBEsol relaxation and search for lower states of the perfect supercell, in the DFT code (256 atoms): 386 s on 32 vCPUs (Intel Xeon).", "PBEsol relaxation and search for lower states, in the DFT code (255 atoms): 446 s on 32 vCPUs (Intel Xeon 6975P-C).", "PBEsol saddle search and search for lower states, in the DFT code (255 atoms): 1,230 s on 32 vCPUs (AMD EPYC 9755)."]}